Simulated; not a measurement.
{"formula": "Ni6Cu5Ga", "space_group": "Immm", "property": "magnetocrystalline anisotropy and orbital moments", "method": {"name": "r²SCAN with spin–orbit coupling, in the projected form, by second variation, summed by tetrahedra, without the spins' canting", "program": "dft", "known_error": "On 20 ferromagnetic metals in our tests, given their measured structures and orders, it had the measured easy direction for 16 and the anisotropy constant within a factor of two for 10, but another order can reverse its sign. r²SCAN has no unique form for spins that can tilt. On 60 random magnets with small cells, in the DFT code but with smearing, older PAW data and coarser k-meshes, the spin–orbit part in its multicollinear form, which we trust less, differed from the projected form's by a median of 21%, and had the other sign for 6."}, "notes": ["The anisotropy is for 0 K, and includes the dipolar energy. We haven't tested the orbital moments against measurements."], "caution": "The crystal's structure or ground state is in some doubt; see the notes after the results.", "values": {"anisotropy_constant_MJ_per_m3": 0.021, "anisotropy_energy_meV_per_magnetic_atom": 0.003, "easy_axis": "a", "hard_axis": "b", "direction_is_clear_of_the_k_point_error": true, "orbital_moments_μB": {"spins along a": {"Ni1": 0.012, "Ni2": 0.008}, "spins along c": {"Ni1": 0.012, "Ni2": 0.007}}}, "structure": {"cell": {"a": 3.597, "b": 6.836, "c": 10.76}, "sites": [["Ni", "4g", 0, 0.2536, 0], ["Ni", "8l", 0, 0.248, 0.3335], ["Cu", "2b", 0, 0.5, 0.5], ["Cu", "4i", 0, 0, 0.1645], ["Cu", "4j", 0.5, 0, 0.328], ["Ga", "2c", 0.5, 0.5, 0]], "relaxed_in": "r²SCAN", "starting_structure": "a calculated one from the Alexandria database"}, "ground_state": {"method": "r²SCAN", "program": "dft", "energy_above_hull_meV_per_atom": 61, "magnetic_order": "antiferromagnetic", "kind_of_order_is_decided_in_this_method": false}, "notes_on_the_results": {"notes": ["In the calculated order, spins are opposed in all of the Ni2–Ni2 pairs at 2.54 Å and in none of the Ni1–Ni1 pairs at 3.37 Å. An element's sites are numbered as they come in the structure. The real crystal's pattern can be another.", "Spin–orbit coupling is added to the collinear state by second variation. In r²SCAN the spin moments within atomic spheres are Ni1 ±0.17, Ni2 ±0.09 μB.", "The easiest direction is a. Spins along c cost 0.0030 meV per magnetic atom more, and along b, the hardest, 0.0038. The barrier between the first two is K = 0.0215 MJ/m³, to within about 0.0052 from the k-points and how they are summed.", "In meV per magnetic atom, the energy along c less that along a is made of +0.0043 from spin–orbit coupling in second variation with smearing, −0.0014 from removing the smearing and +0.0001 from the dipolar fields between the atoms (without a sample's shape). Half the change in each element's spin–orbit energy is Ni +0.0056, Cu −0.0013, Ga −0.0001. That splits what two elements cause together equally between them, and would add up to the first part if second order were exact.", "Orbital moments are means over a site's atoms, projected on orthogonalised (Löwdin) atomic orbitals, in second variation, and positive where parallel to the atom's spin.", "The dipolar part is summed over the spin density of the run without spin–orbit coupling. It leaves out each atom's field on itself, taking an atom to be all the points that lie nearest to it.", "In its projected form, r²SCAN sees the spin density only along the direction that is being tested, so a tilt of the spins away from that direction has no exchange field. Symmetry lets the spins cant when they lie along some of these directions. The projected form leaves out the energy of that canting, which can exceed the whole anisotropy, and reverse its sign.", "The finest k-mesh has 1,296 points. The directions' energies are summed on it by tetrahedra, which have no smearing but converge more slowly with the k-mesh. The density, the spin and orbital moments and the elements' shares have a Gaussian smearing of 0.1 eV. The PAW data and the cutoff, of 528 eV, are the defaults of the DFT code.", "The remaining notes are on the crystal's structure and ground state.", "The magnetic order is undecided, since the lowest states are too close to rank with confidence. DFT often gives a metal weak moments that the real one lacks, so this one's may not be real."]}, "run_times": {"this_property": ["r²SCAN single point (24 atoms, 162 k-points, spin-polarised): 28 s on 16 vCPUs (Intel Xeon).", "NumPy and SciPy, dipolar sum over the spin density: 8 s on 16 vCPUs (Intel Xeon).", "r²SCAN single point with force-theorem magnetic anisotropy, continued from the converged state (24 atoms, 162 k-points, 1,296-point k-mesh for the non-self-consistent bands, spin-polarised): 6.5 min on 16 vCPUs (Intel Xeon).", "Together these used 1.9 vCPU-hours."]}}